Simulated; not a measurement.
{"formula": "Ni2P", "space_group": "P-62m", "property": "relaxed structure and ground state", "method": {"name": "optB88-vdW", "program": "VASP 6.6.1", "in_general": "The crystal is relaxed with density functional theory in VASP, a plane-wave PAW code, using optB88-vdW, a nonlocal van der Waals functional, with spin. DFT starts from a learned potential's guess (PET-MAD or PET-OMat) where that lies near the starting structure, and from the starting structure too where the guess goes far. A few collinear magnetic orders are tried wherever a moment survives, and the relaxation keeps the starting symmetry unless such an order lowers it. All this is at 0 K, for perfectly ordered crystals, without zero-point energy, spin–orbit coupling or a Hubbard U. VASP gives the energies, forces and stresses, and our own optimiser moves the atoms and the cell, with the stress corrected for the finite cutoff."}, "values": {"volume_Å3_per_atom": 11.3, "density_g_per_cm3": 7.27, "formation_energy_eV_per_atom": -0.429, "band_gap_eV": 0.0, "magnetic_order": "none"}, "structure": {"cell": {"a": 5.891, "c": 3.383}, "sites": [["Ni", "3f", 0.3983, 0, 0], ["Ni", "3g", 0.7393, 0, 0.5], ["P", "1a", 0, 0, 0], ["P", "2d", "1/3", "2/3", 0.5]], "relaxed_in": "optB88-vdW", "starting_structure": "a measured one from the Crystallography Open Database", "before_relaxation": {"space_group": "P-62m", "cell": {"a": 5.859, "c": 3.382}, "sites": [["Ni", "3f", 0.4043, 0, 0], ["Ni", "3g", 0.7425, 0, 0.5], ["P", "1a", 0, 0, 0], ["P", "2d", "1/3", "2/3", 0.5]]}}, "measured": ["Measured at an unlisted temperature: a = 5.859 Å and c = 3.382 Å (Arkiv foer Kemi 23, 335, 1965; COD 1537576). The relaxed volume is 1.1% larger. In the measured cell, the relaxed fractional coordinates put every atom within 0.04 Å of its measured place."], "notes_on_the_results": {"notes": ["Relaxed Ni₂P: space group P-62m, 9 atoms in the primitive cell, 11.30 Å³ per atom, 7.27 g/cm³", "Neighbours: Ni1 has 5 P (1 at 2.35 and 4 at 2.47 Å) and 6 Ni (2 at 2.63 and 4 at 2.67 Å). Ni2 has 4 P (2 at 2.21 and 2 at 2.28 Å) and 8 Ni (2 at 2.63, 2 at 2.66 and 4 at 2.67 Å) [NiP₄ tetrahedron, angles 96 to 115°]. P1 has 9 Ni (6 at 2.28 and 3 at 2.35 Å) [PNi₉ tricapped trigonal prism]. P2 has 9 Ni (3 at 2.21 and 6 at 2.47 Å) [PNi₉ tricapped trigonal prism].", "Formation energy: −0.429 eV per atom, from ferromagnetic fcc Ni (space group Fm-3m) and black P (space group Cmce; measured enthalpies usually start from red P or else from white P, which lies higher).", "Magnetism: no moments. No lower state came from starting with parallel or opposed spins.", "Band gap (optB88-vdW): none, so it is a metal. The density of states at the Fermi level, averaged over about 0.1 eV, is 0.72 per eV per atom."]}, "run_times": {"this_calculation": ["VASP, optB88-vdW single point, 9 runs (9 atoms): from 67 s to 2.6 min (both of those: 360 k-points, spin-polarised, light settings) on 16 vCPUs, summing to 15 min.", "VASP, optB88-vdW single point, 2 runs (18 atoms, 180 k-points, spin-polarised, light settings): 4.7 min each on 32 vCPUs (AMD EPYC).", "The learned potential PET-OMat, finite-difference Hessian to precondition DFT's relaxation, 2 runs (9 atoms): 9 to 10 s each on 4 vCPUs (AMD EPYC).", "VASP, optB88-vdW relaxation, 2 runs (9 atoms): 2.9 min (225 k-points, 4 steps) and 3.2 min (588 k-points, 3 steps) on 16 vCPUs (AMD EPYC).", "VASP, optB88-vdW single point with band energies (9 atoms, 588 k-points, bands at 120 k-points): 2.3 min on 16 vCPUs (Intel Xeon).", "Together these used 11 vCPU-hours."]}}